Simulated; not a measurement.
{"pair": "S–Cu", "atomic_numbers": [16, 29], "series": ["Short-range repulsion between S and another atom", "Short-range repulsion between Cu and another atom"], "about": "The energy of two neutral atoms as they're pushed together, over that of the separate atoms in the same method. It sets how an ion scatters and slows in plasma etching, sputtering and implantation. Each value is that of the lowest electronic state found with the nuclei at rest. A real collision can be too fast to stay in that state, and can eject electrons, and in a solid the neighbours change the last few eV.", "method": "All-electron calculations in PySCF, spin-unrestricted, with scalar relativity (spin-free X2C), Gaussian nuclei, density fitting and no spin–orbit coupling. The basis is Dyall's uncontracted all-electron triple-zeta one, to which we added even-tempered diffuse functions, and d and f functions in its gaps. It has no counterpoise correction. Of the functionals, r²SCAN is the main one, and only ωB97M-V has a term for dispersion.", "search": "At each distance r²SCAN searched the spins and the numbers of filled σ, π, δ and φ orbitals, in the like double-zeta basis, with real orbitals and the symmetry C2v. It moved one electron at a time, tried the neighbouring distances' configurations and orbitals, and tried opposite spins on the two atoms. The other methods ranked up to twelve of its configurations within 2 eV of its lowest, in that basis. Its own lowest few and each of theirs were then run in the triple-zeta basis, where each method gives its lowest. They all start from r²SCAN's orbitals, so they can miss a state that it puts higher or lacks, as where Hartree–Fock would part the two spins further, or slide into another of the same symmetry. No solution's stability was tested, so one may be a saddle point, and too high. For each free atom, up to eight within 2 eV were run in every method. A d-block atom was also run from every high-spin filling of its s and d orbitals, and of their hybrids. Under about 100 eV, Hartree–Fock then made a like search of its own for the pair, and gives the lower of its two results. MP2 and CCSD(T) weren't run on that search's states.", "correlated_methods": "CCSD(T) is unrestricted MP2 in the triple-zeta basis, plus the difference between CCSD(T) and MP2 in the double-zeta one, without its highest empty orbitals. For the pair it's the lowest over the configurations that are lowest in r²SCAN, ωB97M-V or MP2. A run with an amplitude over 0.6 has broken down, and isn't counted, for the pair or for an atom. CCSD(T) also needs the same Hartree–Fock determinant in both bases. So under 100 eV it isn't given where a jump in the difference between their MP2 correlation energies suggests otherwise, as at about 0.2% of points. MP2 and CCSD(T) correlate the outer 33 of the 45 electrons, and are given only at distances where a gap still lies between those and the rest. In MP2 tests of four heavy pairs that freeze shallow shells, that raised the repulsion by up to 4% at 20 to 110 eV, and by up to 16% at a few eV.", "formulas": "ZBL, Kr–C and Molière aren't calculations of this pair. They're the general screened Coulomb formulas that simulators of sputtering and implantation use, with the last two on Firsov's screening length, as in SDTrimSP's manual (Mutzke et al., report IPP 2019-02).", "numerical_checks": "A sample of 89 pairs was searched again, about twice as widely. Atoms with open d shells are the hardest to search, and there is one such atom in 39 of those pairs, and two in 14. Of the sample's 1845 distances, the second search was over 0.05 eV lower at 5 (at worst by 0.08 eV, for Mg–La at 2.2 Å, or 4% of its energy of 2.11 eV), and the first at 4 (at worst by 0.12 eV, for Br–Zr at 2 Å, or 7.1% of its energy of -1.67 eV). At 24 test geometries of 12 pairs, a much finer grid, exact integrals on the same density, and dropping fewer nearly dependent functions each moved r²SCAN's repulsion by at most 0.004 eV, and at most 0.7%.", "lab_check": "This sort of pair hasn't been checked against measurements, which we have only for pairs of noble gases. Pairs of noble gases missed our check against 26 curves of 14 pairs, which were fitted to the scattering of fast beams between 1954 and 1974, and mostly come from one review (Leonas, Sov. Phys. Usp. 15, 266 (1973)). At the middles of those curves, from 0.4 to 78 eV, r²SCAN's closest approach is off by a mean 5.4% (the mark was 5%, the signed mean is +3.7% and the worst 13%), CCSD(T)'s by 5.4% and the ZBL formula's by 9.7%. In its changes between pairs, of a mean 0.61 Å, r²SCAN is off by 21% (the mark was a third), with the right sign in 219 of the 222 over 0.1 Å.", "doubts": ["Some of these results are doubtful; see the notes after them."], "free_atoms_in_r²SCAN": {"S": {"spin": 2, "highest_filled_level_eV": -6.39}, "Cu": {"spin": 1, "highest_filled_level_eV": -4.91}}, "energies_eV": [{"distance_Å": 0.2, "r²SCAN": 8809.6, "LDA": 8792.6, "PBE0": 8806.0, "ωB97M-V": 8810.1, "Hartree–Fock": 8814.2, "MP2": 8813.3, "CCSD(T)": 8811.8, "ZBL": 8667.1, "Kr–C": 8777.9, "Molière": 8494.4}, {"distance_Å": 0.25, "r²SCAN": 5505.3, "LDA": 5492.1, "PBE0": 5502.3, "ωB97M-V": 5505.8, "Hartree–Fock": 5507.0, "MP2": 5507.8, "CCSD(T)": 5505.9, "ZBL": 5386.4, "Kr–C": 5524.1, "Molière": 5439.5}, {"distance_Å": 0.3, "r²SCAN": 3585.4, "LDA": 3574.2, "PBE0": 3583.9, "ωB97M-V": 3586.9, "Hartree–Fock": 3590.8, "MP2": 3589.1, "CCSD(T)": 3587.8, "ZBL": 3540.2, "Kr–C": 3677.4, "Molière": 3717.2}, {"distance_Å": 0.35, "r²SCAN": 2402.9, "LDA": 2393.5, "PBE0": 2401.6, "ωB97M-V": 2404.0, "Hartree–Fock": 2406.5, "MP2": 2405.8, "CCSD(T)": 2404.7, "ZBL": 2425.1, "Kr–C": 2547.1, "Molière": 2659.4}, {"distance_Å": 0.4, "r²SCAN": 1667.8, "LDA": 1659.9, "PBE0": 1666.6, "ωB97M-V": 1668.7, "Hartree–Fock": 1669.7, "MP2": 1670.1, "CCSD(T)": 1668.9, "ZBL": 1715.9, "Kr–C": 1817.7, "Molière": 1966.7}, {"distance_Å": 0.45, "r²SCAN": 1200.3, "LDA": 1193.7, "PBE0": 1199.3, "ωB97M-V": 1201.2, "Hartree–Fock": 1201.6, "MP2": 1202.4, "CCSD(T)": 1201.2, "ZBL": 1246.2, "Kr–C": 1328.3, "Molière": 1490.3}, {"distance_Å": 0.5, "r²SCAN": 891.3, "LDA": 885.8, "PBE0": 890.7, "ωB97M-V": 892.2, "Hartree–Fock": 892.9, "MP2": 893.4, "CCSD(T)": 892.2, "ZBL": 924.8, "Kr–C": 989.9, "Molière": 1150.0}, {"distance_Å": 0.6, "r²SCAN": 504.7, "LDA": 500.6, "PBE0": 504.8, "ωB97M-V": 505.8, "Hartree–Fock": 507.9, "MP2": 506.3, "CCSD(T)": 505.9, "ZBL": 535.9, "Kr–C": 576.4, "Molière": 711.9}, {"distance_Å": 0.7, "r²SCAN": 277.4, "LDA": 274.5, "PBE0": 277.8, "ωB97M-V": 278.3, "Hartree–Fock": 279.6, "MP2": 278.3, "CCSD(T)": 278.0, "ZBL": 327.1, "Kr–C": 352.7, "Molière": 456.5}, {"distance_Å": 0.8, "r²SCAN": 156.7, "LDA": 154.5, "PBE0": 157.1, "ωB97M-V": 157.5, "Hartree–Fock": 158.5, "MP2": 157.4, "CCSD(T)": 157.1, "ZBL": 207.4, "Kr–C": 224.3, "Molière": 299.7}, {"distance_Å": 0.9, "r²SCAN": 92.42, "LDA": 90.65, "PBE0": 92.9, "ωB97M-V": 93.13, "Hartree–Fock": 94.31, "MP2": 93.04, "CCSD(T)": 92.81, "ZBL": 135.5, "Kr–C": 146.9, "Molière": 200.2}, {"distance_Å": 1.0, "r²SCAN": 56.55, "LDA": 55.0, "PBE0": 57.02, "ωB97M-V": 57.16, "Hartree–Fock": 58.72, "MP2": 57.03, "CCSD(T)": 56.97, "ZBL": 90.68, "Kr–C": 98.53, "Molière": 135.4}, {"distance_Å": 1.1, "r²SCAN": 35.08, "LDA": 33.58, "PBE0": 35.67, "ωB97M-V": 35.74, "Hartree–Fock": 37.69, "MP2": 35.46, "CCSD(T)": 35.68, "ZBL": 61.91, "Kr–C": 67.28, "Molière": 92.58}, {"distance_Å": 1.2, "r²SCAN": 21.16, "LDA": 19.78, "PBE0": 21.77, "ωB97M-V": 21.85, "Hartree–Fock": 24.46, "MP2": 21.42, "CCSD(T)": 21.84, "ZBL": 43.01, "Kr–C": 46.61, "Molière": 63.82}, {"distance_Å": 1.3, "r²SCAN": 12.01, "LDA": 10.76, "PBE0": 12.64, "ωB97M-V": 12.67, "Hartree–Fock": 15.71, "MP2": 12.2, "CCSD(T)": 12.74, "ZBL": 30.35, "Kr–C": 32.66, "Molière": 44.31}, {"distance_Å": 1.4, "r²SCAN": 5.981, "LDA": 4.846, "PBE0": 6.595, "ωB97M-V": 6.594, "Hartree–Fock": 9.681, "MP2": 6.119, "CCSD(T)": 6.719, "ZBL": 21.72, "Kr–C": 23.1, "Molière": 30.94}, {"distance_Å": 1.5, "r²SCAN": 2.059, "LDA": 1.031, "PBE0": 2.652, "ωB97M-V": 2.624, "Hartree–Fock": 5.652, "MP2": 2.187, "CCSD(T)": 2.784, "ZBL": 15.75, "Kr–C": 16.46, "Molière": 21.72}, {"distance_Å": 1.6, "r²SCAN": -0.414, "LDA": -1.349, "PBE0": 0.147, "ωB97M-V": 0.098, "Hartree–Fock": 2.984, "MP2": -0.245, "CCSD(T)": 0.287, "ZBL": 11.56, "Kr–C": 11.8, "Molière": 15.31}, {"distance_Å": 1.8, "r²SCAN": -2.735, "LDA": -3.521, "PBE0": -2.258, "ωB97M-V": -2.339, "Hartree–Fock": 0.123, "MP2": -2.44, "CCSD(T)": -2.105, "ZBL": 6.433, "Kr–C": 6.153, "Molière": 7.699}], "closest_approach": {"about": "The turning point of a head-on collision with that energy in the centre-of-mass frame, by interpolating each method's energies.", "values": [{"energy_eV": 1, "distance_Å": {"r²SCAN": 1.537, "LDA": 1.501, "PBE0": 1.56, "ωB97M-V": 1.558, "Hartree–Fock": 1.692, "MP2": 1.542, "CCSD(T)": 1.566, "ZBL": 2.53, "Kr–C": 2.381, "Molière": 2.413}, "formulas'_errors_in_%_of_r²SCAN's_distance": {"ZBL": 64.7, "Kr–C": 54.9, "Molière": 57.1}, "of_the_methods_but_Hartree–Fock": {"spread_in_%_of_r²SCAN's_distance": 4.2, "against_ZBL": "all stop the atoms closer together"}}, {"energy_eV": 3, "distance_Å": {"r²SCAN": 1.471, "LDA": 1.443, "PBE0": 1.489, "ωB97M-V": 1.488, "Hartree–Fock": 1.599, "MP2": 1.475, "CCSD(T)": 1.493, "ZBL": 2.082, "Kr–C": 2.026, "Molière": 2.08}, "formulas'_errors_in_%_of_r²SCAN's_distance": {"ZBL": 41.5, "Kr–C": 37.7, "Molière": 41.4}, "of_the_methods_but_Hartree–Fock": {"spread_in_%_of_r²SCAN's_distance": 3.4, "against_ZBL": "all stop the atoms closer together"}}, {"energy_eV": 10, "distance_Å": {"r²SCAN": 1.329, "LDA": 1.311, "PBE0": 1.339, "ωB97M-V": 1.339, "Hartree–Fock": 1.394, "MP2": 1.332, "CCSD(T)": 1.34, "ZBL": 1.648, "Kr–C": 1.65, "Molière": 1.723}, "formulas'_errors_in_%_of_r²SCAN's_distance": {"ZBL": 24.0, "Kr–C": 24.2, "Molière": 29.7}, "of_the_methods_but_Hartree–Fock": {"spread_in_%_of_r²SCAN's_distance": 2.2, "against_ZBL": "all stop the atoms closer together"}}, {"energy_eV": 30, "distance_Å": {"r²SCAN": 1.132, "LDA": 1.122, "PBE0": 1.136, "ωB97M-V": 1.136, "Hartree–Fock": 1.153, "MP2": 1.134, "CCSD(T)": 1.136, "ZBL": 1.303, "Kr–C": 1.324, "Molière": 1.409}, "formulas'_errors_in_%_of_r²SCAN's_distance": {"ZBL": 15.2, "Kr–C": 17.0, "Molière": 24.5}, "of_the_methods_but_Hartree–Fock": {"spread_in_%_of_r²SCAN's_distance": 1.3, "against_ZBL": "all stop the atoms closer together"}}, {"energy_eV": 100, "distance_Å": {"r²SCAN": 0.885, "LDA": 0.881, "PBE0": 0.885, "ωB97M-V": 0.886, "Hartree–Fock": 0.888, "MP2": 0.886, "CCSD(T)": 0.885, "ZBL": 0.975, "Kr–C": 0.996, "Molière": 1.08}, "formulas'_errors_in_%_of_r²SCAN's_distance": {"ZBL": 10.2, "Kr–C": 12.6, "Molière": 22.0}, "of_the_methods_but_Hartree–Fock": {"spread_in_%_of_r²SCAN's_distance": 0.6, "against_ZBL": "all stop the atoms closer together"}}, {"energy_eV": 300, "distance_Å": {"r²SCAN": 0.687, "LDA": 0.685, "PBE0": 0.687, "ωB97M-V": 0.687, "Hartree–Fock": 0.688, "MP2": 0.687, "CCSD(T)": 0.687, "ZBL": 0.718, "Kr–C": 0.735, "Molière": 0.8}, "formulas'_errors_in_%_of_r²SCAN's_distance": {"ZBL": 4.6, "Kr–C": 7.0, "Molière": 16.5}, "of_the_methods_but_Hartree–Fock": {"spread_in_%_of_r²SCAN's_distance": 0.3, "against_ZBL": "all stop the atoms closer together"}}, {"energy_eV": 1000, "distance_Å": {"r²SCAN": 0.4804, "LDA": 0.4794, "PBE0": 0.4803, "ωB97M-V": 0.4805, "Hartree–Fock": 0.4806, "MP2": 0.4808, "CCSD(T)": 0.4805, "ZBL": 0.4866, "Kr–C": 0.4982, "Molière": 0.528}, "formulas'_errors_in_%_of_r²SCAN's_distance": {"ZBL": 1.3, "Kr–C": 3.7, "Molière": 9.9}, "of_the_methods_but_Hartree–Fock": {"spread_in_%_of_r²SCAN's_distance": 0.3, "against_ZBL": "all stop the atoms closer together"}}, {"energy_eV": 3000, "distance_Å": {"r²SCAN": 0.3218, "LDA": 0.3214, "PBE0": 0.3217, "ωB97M-V": 0.3218, "Hartree–Fock": 0.322, "MP2": 0.3219, "CCSD(T)": 0.3219, "ZBL": 0.3213, "Kr–C": 0.3271, "Molière": 0.3313}, "formulas'_errors_in_%_of_r²SCAN's_distance": {"ZBL": -0.2, "Kr–C": 1.7, "Molière": 3.0}, "of_the_methods_but_Hartree–Fock": {"spread_in_%_of_r²SCAN's_distance": 0.2, "against_ZBL": "all stop the atoms farther apart"}}]}, "momentum_transfer_cross_section": {"about": "The classical scattering integral of 1 − cos θ over the impact area, at that energy in the centre-of-mass frame, by our own quadrature. A calculated curve counts only where it's positive, so the pair's attraction is left out. The nuclear stopping is the energy that the moving atom loses to one at rest, integrated over the impact area, and so is that area times half its loss in a head-on collision. It's for the elements' mean masses, and leaves out electronic stopping.", "values": [{"energy_eV": 100, "area_Å²": {"r²SCAN": 2.91, "LDA": 2.88, "PBE0": 2.92, "ωB97M-V": 2.92, "Hartree–Fock": 2.94, "MP2": 2.92, "CCSD(T)": 2.92, "ZBL": 3.58, "Kr–C": 3.74, "Molière": 4.34}, "formulas'_errors_in_%_of_r²SCAN's_area": {"ZBL": 23.1, "Kr–C": 28.6, "Molière": 49.2}, "nuclear_stopping": {"S on Cu": {"energy_in_the_laboratory_eV": 150, "eV_Å²": {"r²SCAN": 195.0, "ZBL": 240.0}}, "Cu on S": {"energy_in_the_laboratory_eV": 298, "eV_Å²": {"r²SCAN": 387.0, "ZBL": 476.0}}}}, {"energy_eV": 300, "area_Å²": {"r²SCAN": 1.77, "LDA": 1.76, "PBE0": 1.77, "ωB97M-V": 1.77, "Hartree–Fock": 1.77, "MP2": 1.77, "CCSD(T)": 1.77, "ZBL": 2.01, "Kr–C": 2.11, "Molière": 2.5}, "formulas'_errors_in_%_of_r²SCAN's_area": {"ZBL": 13.9, "Kr–C": 19.3, "Molière": 41.5}, "nuclear_stopping": {"S on Cu": {"energy_in_the_laboratory_eV": 451, "eV_Å²": {"r²SCAN": 356.0, "ZBL": 405.0}}, "Cu on S": {"energy_in_the_laboratory_eV": 895, "eV_Å²": {"r²SCAN": 706.0, "ZBL": 803.0}}}}, {"energy_eV": 1000, "area_Å²": {"r²SCAN": 0.938, "LDA": 0.934, "PBE0": 0.938, "ωB97M-V": 0.939, "Hartree–Fock": 0.939, "MP2": 0.94, "CCSD(T)": 0.939, "ZBL": 0.97, "Kr–C": 1.02, "Molière": 1.18}, "formulas'_errors_in_%_of_r²SCAN's_area": {"ZBL": 3.4, "Kr–C": 8.4, "Molière": 25.7}, "nuclear_stopping": {"S on Cu": {"energy_in_the_laboratory_eV": 1505, "eV_Å²": {"r²SCAN": 629.0, "ZBL": 650.0}}, "Cu on S": {"energy_in_the_laboratory_eV": 2982, "eV_Å²": {"r²SCAN": 1250.0, "ZBL": 1290.0}}}}, {"energy_eV": 3000, "area_Å²": {"r²SCAN": 0.442, "LDA": 0.441, "PBE0": 0.442, "ωB97M-V": 0.443, "Hartree–Fock": 0.443, "MP2": 0.443, "CCSD(T)": 0.443, "ZBL": 0.447, "Kr–C": 0.467, "Molière": 0.503}, "formulas'_errors_in_%_of_r²SCAN's_area": {"ZBL": 1.1, "Kr–C": 5.6, "Molière": 13.7}, "nuclear_stopping": {"S on Cu": {"energy_in_the_laboratory_eV": 4514, "eV_Å²": {"r²SCAN": 890.0, "ZBL": 900.0}}, "Cu on S": {"energy_in_the_laboratory_eV": 8946, "eV_Å²": {"r²SCAN": 1760.0, "ZBL": 1780.0}}}}]}, "electronic_states": {"about": "In r²SCAN. The screening is the energy as a share of the bare nuclei's repulsion. The spin is the excess of electrons with one spin over those with the other, or 2S. Where S² is well over S(S + 1), the determinant mixes several spin states, and its spin needn't be the true ground state's. Other methods' spins are given where their lowest configuration's differs. A dipole is positive if the second atom's end is. The next configuration's energy is over the lowest's, and is given only where one that was run lies within 1 eV. It has to differ in its numbers of σ, π, δ or φ electrons, or of doubly filled orbitals.", "values": [{"distance_Å": 0.2, "screening": 0.264, "electrons": "21 σ, 20 π, 4 δ", "spin": 1, "S²": 0.75, "highest_filled_level_eV": -4.1, "dipole_D": 0.59, "starts_tried": 7}, {"distance_Å": 0.25, "screening": 0.206, "electrons": "21 σ, 20 π, 4 δ", "spin": 1, "S²": 0.75, "highest_filled_level_eV": -3.86, "dipole_D": 0.34, "starts_tried": 9}, {"distance_Å": 0.3, "screening": 0.161, "electrons": "20 σ, 21 π, 4 δ", "spin": 3, "S²": 3.76, "highest_filled_level_eV": -3.37, "dipole_D": -3.68, "starts_tried": 21}, {"distance_Å": 0.35, "screening": 0.126, "electrons": "20 σ, 21 π, 4 δ", "spin": 1, "S²": 0.76, "highest_filled_level_eV": -2.31, "dipole_D": -2.66, "starts_tried": 8}, {"distance_Å": 0.4, "screening": 0.0998, "electrons": "20 σ, 21 π, 4 δ", "spin": 1, "S²": 0.76, "highest_filled_level_eV": -2.09, "dipole_D": -2.63, "starts_tried": 9}, {"distance_Å": 0.45, "screening": 0.0808, "electrons": "20 σ, 21 π, 4 δ", "spin": 1, "S²": 0.76, "highest_filled_level_eV": -1.96, "dipole_D": -2.48, "next_configuration_eV": 0.41, "starts_tried": 8}, {"distance_Å": 0.5, "screening": 0.0667, "electrons": "21 σ, 20 π, 4 δ", "spin": 1, "S²": 0.76, "highest_filled_level_eV": -2.4, "dipole_D": -0.98, "next_configuration_eV": 0.91, "starts_tried": 6}, {"distance_Å": 0.6, "screening": 0.0453, "electrons": "21 σ, 20 π, 4 δ", "spin": 1, "S²": 0.75, "highest_filled_level_eV": -6.86, "dipole_D": 2.32, "starts_tried": 6}, {"distance_Å": 0.7, "screening": 0.0291, "electrons": "21 σ, 20 π, 4 δ", "spin": 1, "S²": 0.76, "highest_filled_level_eV": -6.75, "dipole_D": 1.2, "starts_tried": 6}, {"distance_Å": 0.8, "screening": 0.0188, "electrons": "21 σ, 20 π, 4 δ", "spin": 1, "S²": 0.76, "highest_filled_level_eV": -6.77, "dipole_D": 1.0, "starts_tried": 6}, {"distance_Å": 0.9, "screening": 0.0124, "electrons": "21 σ, 20 π, 4 δ", "spin": 1, "S²": 0.76, "highest_filled_level_eV": -6.86, "dipole_D": 1.23, "starts_tried": 6}, {"distance_Å": 1.0, "screening": 0.00846, "electrons": "21 σ, 20 π, 4 δ", "spin": 1, "S²": 0.76, "highest_filled_level_eV": -6.41, "dipole_D": 1.62, "next_configuration_eV": 0.46, "starts_tried": 6}, {"distance_Å": 1.1, "screening": 0.00578, "electrons": "22 σ, 19 π, 4 δ", "spin": 1, "S²": 0.75, "highest_filled_level_eV": -6.31, "dipole_D": 1.27, "next_configuration_eV": 0.14, "starts_tried": 7}, {"distance_Å": 1.2, "screening": 0.0038, "electrons": "22 σ, 19 π, 4 δ", "spin": 1, "S²": 0.76, "highest_filled_level_eV": -6.03, "dipole_D": 1.74, "next_configuration_eV": 0.58, "starts_tried": 6}, {"distance_Å": 1.3, "screening": 0.00234, "electrons": "22 σ, 19 π, 4 δ", "spin": 1, "S²": 0.76, "highest_filled_level_eV": -5.82, "dipole_D": 2.14, "next_configuration_eV": 0.89, "starts_tried": 9}, {"distance_Å": 1.4, "screening": 0.00125, "electrons": "22 σ, 19 π, 4 δ", "spin": 1, "S²": 0.76, "highest_filled_level_eV": -5.68, "dipole_D": 2.47, "starts_tried": 9}, {"distance_Å": 1.5, "screening": 0.000462, "electrons": "22 σ, 19 π, 4 δ", "spin": 1, "S²": 0.76, "highest_filled_level_eV": -5.58, "dipole_D": 2.77, "starts_tried": 13}, {"distance_Å": 1.6, "screening": -9.92e-05, "electrons": "22 σ, 19 π, 4 δ", "spin": 1, "S²": 0.76, "highest_filled_level_eV": -5.51, "dipole_D": 3.04, "starts_tried": 13}, {"distance_Å": 1.8, "screening": -0.000737, "electrons": "22 σ, 19 π, 4 δ", "spin": 1, "S²": 0.76, "highest_filled_level_eV": -5.41, "dipole_D": 3.49, "starts_tried": 14}]}, "convergence_with_the_basis": [{"distance_Å": 0.3, "r²SCAN_eV": {"double_zeta": 3625.5, "triple_zeta": 3585.4, "quadruple_zeta": 3582.5}, "triple_over_quadruple_in_%": 0.1}, {"distance_Å": 0.7, "r²SCAN_eV": {"double_zeta": 280.4, "triple_zeta": 277.4, "quadruple_zeta": 277.2}, "triple_over_quadruple_in_%": 0.1}, {"distance_Å": 1.1, "r²SCAN_eV": {"double_zeta": 35.92, "triple_zeta": 35.08, "quadruple_zeta": 34.97}, "triple_over_quadruple_in_%": 0.3}, {"distance_Å": 1.5, "r²SCAN_eV": {"double_zeta": 2.3, "triple_zeta": 2.059, "quadruple_zeta": 2.034}, "triple_over_quadruple_in_%": 1.2}], "against_VASP": {"about": "How close VASP's PAW files can come. These are other runs than those above: r²SCAN without spin and with Fermi smearing of 0.3 eV, for the pair and its atoms, so that both codes treat spin and occupations alike. The values are free energies. VASP had its PBE-made files, a cubic box of 11 Å and the stated cutoff. Its error is against PySCF with all electrons, and includes those of its frozen cores, its overlapping spheres, its cutoff and its box, and that of PySCF's basis. The box's reached 3.5% in tests with Cs, at 3 eV. VASP's error is given as a percentage only where the all-electron repulsion is over 3 eV. A null is a run that didn't converge or finish, as VASP's may not where its spheres overlap far.", "values": [{"distance_Å": 0.8, "all_electrons_eV": 156.5, "VASP_eV": {"S and Cu at 400 eV": 111.8, "S and Cu_pv at 400 eV": 106.2, "S_h and Cu_sv_GW at 900 eV": 115.4}, "error_in_%": {"S and Cu at 400 eV": -28.6, "S and Cu_pv at 400 eV": -32.1, "S_h and Cu_sv_GW at 900 eV": -26.2}}, {"distance_Å": 0.9, "all_electrons_eV": 92.16, "VASP_eV": {"S and Cu at 400 eV": 72.46, "S and Cu_pv at 400 eV": 65.47, "S_h and Cu_sv_GW at 900 eV": 73.61}, "error_in_%": {"S and Cu at 400 eV": -21.4, "S and Cu_pv at 400 eV": -29.0, "S_h and Cu_sv_GW at 900 eV": -20.1}}, {"distance_Å": 1.0, "all_electrons_eV": 56.09, "VASP_eV": {"S and Cu at 400 eV": 48.67, "S and Cu_pv at 400 eV": 43.53, "S_h and Cu_sv_GW at 900 eV": 48.97}, "error_in_%": {"S and Cu at 400 eV": -13.2, "S and Cu_pv at 400 eV": -22.4, "S_h and Cu_sv_GW at 900 eV": -12.7}}, {"distance_Å": 1.1, "all_electrons_eV": 34.4, "VASP_eV": {"S and Cu at 400 eV": 32.91, "S and Cu_pv at 400 eV": 29.76, "S_h and Cu_sv_GW at 900 eV": 32.32}, "error_in_%": {"S and Cu at 400 eV": -4.3, "S and Cu_pv at 400 eV": -13.5, "S_h and Cu_sv_GW at 900 eV": -6.1}}, {"distance_Å": 1.2, "all_electrons_eV": 20.54, "VASP_eV": {"S and Cu at 400 eV": 21.16, "S and Cu_pv at 400 eV": 19.45, "S_h and Cu_sv_GW at 900 eV": 20.12}, "error_in_%": {"S and Cu at 400 eV": 3.0, "S and Cu_pv at 400 eV": -5.3, "S_h and Cu_sv_GW at 900 eV": -2.0}}, {"distance_Å": 1.3, "all_electrons_eV": 11.41, "VASP_eV": {"S and Cu at 400 eV": 12.2, "S and Cu_pv at 400 eV": 11.46, "S_h and Cu_sv_GW at 900 eV": 11.32}, "error_in_%": {"S and Cu at 400 eV": 6.9, "S and Cu_pv at 400 eV": 0.4, "S_h and Cu_sv_GW at 900 eV": -0.8}}, {"distance_Å": 1.4, "all_electrons_eV": 5.381, "VASP_eV": {"S and Cu at 400 eV": 5.837, "S and Cu_pv at 400 eV": 5.538, "S_h and Cu_sv_GW at 900 eV": 5.3}, "error_in_%": {"S and Cu at 400 eV": 8.5, "S and Cu_pv at 400 eV": 2.9, "S_h and Cu_sv_GW at 900 eV": -1.5}}, {"distance_Å": 1.5, "all_electrons_eV": 1.46, "VASP_eV": {"S and Cu at 400 eV": 1.649, "S and Cu_pv at 400 eV": 1.52, "S_h and Cu_sv_GW at 900 eV": 1.38}}, {"distance_Å": 1.6, "all_electrons_eV": -1.012, "VASP_eV": {"S and Cu at 400 eV": -0.958, "S and Cu_pv at 400 eV": -1.028, "S_h and Cu_sv_GW at 900 eV": -1.074}}, {"distance_Å": 1.8, "all_electrons_eV": -3.324, "VASP_eV": {"S and Cu at 400 eV": -3.32, "S and Cu_pv at 400 eV": -3.349, "S_h and Cu_sv_GW at 900 eV": -3.358}}, {"distance_Å": 2.0, "all_electrons_eV": -3.824, "VASP_eV": {"S and Cu at 400 eV": -3.82, "S and Cu_pv at 400 eV": -3.836, "S_h and Cu_sv_GW at 900 eV": -3.843}}]}, "notes_on_the_results": {"doubts": ["At 0.3 Å a coupled-cluster amplitude is over 0.25, so one determinant describes the pair poorly, and MP2 and CCSD(T) are less sure there."]}, "run_times": ["a free atom's levels in PySCF, in r²SCAN and then Hartree–Fock, to choose its frozen core, 2 runs (1 atoms): 3 s each on 16 vCPUs (AMD EPYC).", "all-electron runs of a free atom in PySCF: a search of its configurations in r²SCAN, and then LDA, PBE0, ωB97M-V, Hartree–Fock, MP2 and CCSD(T), 2 runs (1 atoms): 11 to 32 s each on 16 vCPUs (AMD EPYC).", "all-electron runs of the pair at each distance in PySCF: a search of its configurations in r²SCAN, and then LDA, PBE0, ωB97M-V, Hartree–Fock, MP2 and CCSD(T) (2 atoms): 1,690 s on 32 vCPUs (AMD EPYC).", "a search of the pair's configurations, in all-electron Hartree–Fock in PySCF (2 atoms): 177 s on 16 vCPUs (AMD EPYC).", "all-electron runs of a free atom in PySCF, from each high-spin filling of its s and d orbitals: r²SCAN, LDA, PBE0, ωB97M-V, Hartree–Fock, MP2 and CCSD(T) (1 atoms): 25 s on 16 vCPUs (Intel Xeon).", "all-electron r²SCAN single points without spin in PySCF, of the pair and its atoms (2 atoms): 77 s on 16 vCPUs (AMD EPYC)."]}